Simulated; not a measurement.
{"formula": "Ba3WO6", "space_group": "Fm-3m", "property": "barrier to an ion's migration", "of": {"ion": "Ba", "charge": 2, "mechanism": "vacancy", "path": "the easiest"}, "method": {"name": "a search for hops in the learned potential PET-MAD, which gave no path to be calculated in r²SCAN", "program": "UPET 0.3.1 and ASE 3.30", "known_error": "For doubly charged ions in crystals without moments we have compared only four barriers with measurements, which plain r²SCAN missed by 0.1 to 0.3 eV, three of them too low."}, "notes": ["Within one search, any second potential only recalculates the energies, with no atom moved, and its figures aren't given here.", "The values leave out spin–orbit coupling.", "The remaining notes are on the crystal's structure and ground state.", "A real form can lie above another if it is made at high pressure or temperature. DFT can also misrank two forms, as r²SCAN puts rutile above anatase, and hcp Co above bcc.", "In a wide-gap oxide of Ti, V, Nb, Ta, Mo or W, the gap in r²SCAN is typically 0 to 15% below the measured edge of absorption, by our tests."], "structure": {"cell": {"a": 8.852}, "sites": [["Ba", "4a", 0, 0, 0], ["Ba", "8c", 0.25, 0.25, 0.25], ["W", "4b", 0.5, 0.5, 0.5], ["O", "24e", 0.2831, 0, 0]], "relaxed_in": "r²SCAN", "starting_structure": "a calculated one from the Materials Project"}, "values": {"barrier_eV": null}, "ground_state": {"method": "r²SCAN", "program": "dft", "energy_above_hull_meV_per_atom": 106, "magnetic_order": "none"}, "notes_on_the_results": {"notes": ["No barrier is given, since the perfect crystal is unstable in the learned potential PET-MAD: relaxed from small random shifts, its atoms end up to 1.6 Å from their sites, and its energy falls by 79 meV per atom, which is too far for the search to follow hops between those sites. That rests on structures that the potential relaxed and DFT didn't.", "The remaining notes are on the crystal's structure and ground state.", "The crystal lies 106 meV per atom above another structure of this formula, one built by analogy with a form of Sr₃WO₆, in space group P1."]}, "run_times": {"this_property": ["The learned potential PET-MAD, relaxations and nudged elastic bands for a vacancy's hops, unfinished (79 atoms): 63 s on 16 vCPUs (AMD EPYC)."]}}